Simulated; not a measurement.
{"formula": "Ru5RhGa6", "space_group": "Immm", "property": "orbital make-up of the electronic states", "method": {"name": "r²SCAN, with Löwdin's projections of the states", "program": "our DFT code", "known_error": "In our tests on 61 crystals, our DFT code and VASP agreed within 0.05 eV on a centre and 1 point on a share nine times in ten, but another choice of orbitals often changes a share by 10 to 60% of itself, and typically moves a centre by 0.1 eV, or by 0.3 for an early metal's d and 0.7 for a metal's p."}, "notes": ["Our DFT code projects the states on free atoms' orbitals, made orthogonal by Löwdin's method, and our own script averages over energy, so counts and shares are approximate.", "A shell's centre is the mean energy of the middle 80% of its filled states, over all its element's atoms, and its marks are the means around their 10% and 90% points. Its count includes its share of the bonds, so a formally empty shell has one too.", "Energies are from the Fermi level, and states are counted down to −12 eV, or −17 for Ga 4s and Ga 4p. A shell may have gaps between its marks, so its centre is a mean and needn't be a level. Weight in a distant band can pull a mark far out, and the centre too.", "Densities of states are of both spins, and are converged to about 5%, except beside narrow peaks and in dips. Those at the Fermi level are averaged over about 0.1 eV, so beside a steep edge they take in its tail.", "The rest of the states lies in shells that aren't named, such as most elements' outer s, or in no orbital, as between the atoms. Most metals' empty p shells aren't projected on, so their neighbours' counts and shares take in part of that weight."], "caution": "The crystal's structure or ground state is in some doubt; see the notes after the results.", "values": {"filled_shells": {"Ru 4d": {"electrons_per_atom": 7.5, "centre_eV": -2.05, "lower_mark_eV": -5.0, "upper_mark_eV": -0.4}, "Rh 4d": {"electrons_per_atom": 8.4, "centre_eV": -2.57, "lower_mark_eV": -5.1, "upper_mark_eV": -0.8}, "Ga 4s": {"electrons_per_atom": 0.9, "centre_eV": -7.52, "lower_mark_eV": -9.6, "upper_mark_eV": -4.9}, "Ga 4p": {"electrons_per_atom": 2.0, "centre_eV": -4.04, "lower_mark_eV": -8.1, "upper_mark_eV": -1.2}}, "states_at_the_fermi_level_per_eV_per_atom": 0.76, "mean_states_per_eV_per_atom_in_ranges_from_the_fermi_level": {"−1.5 to 0 eV": 1.11, "−0.3 to 0 eV": 0.92, "0 to 0.3 eV": 0.48, "0 to 1.5 eV": 0.26}, "shares_at_the_fermi_level_percent": {"Ru 4d": 81, "Ga 4p": 8, "Rh 4d": 7, "Ga 4s": 1, "the rest": 3}, "states_at_the_fermi_level_per_eV_per_atom_of_its_element": {"Ru 4d": 1.48, "Rh 4d": 0.6, "Ga 4s": 0.013, "Ga 4p": 0.12}}, "structure": {"cell": {"a": 4.242, "b": 5.996, "c": 12.716}, "sites": [["Ru", "2a", 0, 0, 0], ["Ru", "4i", 0, 0, 0.3353], ["Ru", "4j", 0.5, 0, 0.1672], ["Rh", "2d", 0.5, 0, 0.5], ["Ga", "4h", 0, 0.2527, 0.5], ["Ga", "8l", 0, 0.2486, 0.1674]], "relaxed_in": "r²SCAN", "starting_structure": "a calculated one from the Alexandria database"}, "ground_state": {"method": "r²SCAN", "program": "our DFT code", "energy_above_hull_meV_per_atom": 3, "magnetic_order": "ferromagnetic", "kind_of_order_is_decided_in_this_method": false}, "notes_on_the_results": {"notes": ["Within 1.5 eV of the Fermi level the density of states, per eV and atom and averaged over about 0.1 eV, is highest (1.37) at −0.85 eV. It stays above half of that from −2.33 to +0.03 eV, which reaches beyond those 1.5 eV. Within 1.5 eV of the Fermi level it is lowest (0.18) at +1.05 eV.", "The remaining notes are on the crystal's structure and ground state.", "The magnetic order is undecided, since the lowest states are too close to rank with confidence. DFT often gives a metal weak moments that the real one lacks, so this one's may not be real."]}, "run_times": {"this_property": ["Our DFT code, r²SCAN single point with density of states, 2 runs (12 atoms, 16×16×16 k-mesh for the density of states, spin-polarised): 2.4 min (9×9×9 k-mesh) and 4.0 min (13×13×13 k-mesh) on 16 vCPUs (AMD EPYC)."]}}